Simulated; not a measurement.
{"formula": "CrFe3P4", "space_group": "Pm", "property": "electric field gradients and quadrupole couplings", "method": {"name": "r²SCAN", "program": "dft", "known_error": "In our tests on 74 crystals, none a known magnet or with a U, 83 quadrupole couplings lay typically 10% from the measured ones, but small ones can be far off, and in four salts with nearly degenerate d orbitals Fe's Mössbauer splittings were mostly 1.6 to 3 times too large."}, "notes": ["The gradients are for atoms at rest. Vzz is the tensor's principal value of largest size. A coupling is the size of eQVzz/h, for the isotope's tabulated quadrupole moment Q (Stone, IAEA, INDC(NDS)-0833, 2021). A site's number counts its element's sites in the structure's order.", "The gradients are those of the magnetic state, whose order, uneven filling of the orbitals or slight distortion can give a site a gradient or an asymmetry that the structure's symmetry forbids. Where it makes a site's atoms differ, the largest is given. An NQR line leaves out the hyperfine field of that order, which would split it.", "The remaining notes are on the crystal's structure and ground state.", "r²SCAN puts the magnetic metals Cr, Fe and Co too low in energy beside many of their compounds, so one that has been made can seem unstable, most of all where that element is among its competing phases.", "r²SCAN can give a metal moments that are too large, or that the real one lacks, and can choose the wrong order."], "caution": "Some of these results are doubtful; see the notes after them.", "structure": {"cell": {"a": 5.187, "b": 3.095, "c": 5.824, "beta": 89.72}, "sites": [["Cr", "1a", 0, 0, 0], ["Fe", "1a", 0.499, 0, 0.9095], ["Fe", "1b", 0.4934, 0.5, 0.5025], ["Fe", "1b", 0.9948, 0.5, 0.3962], ["P", "1a", 0.1879, 0, 0.631], ["P", "1a", 0.6868, 0, 0.2771], ["P", "1b", 0.3122, 0.5, 0.138], ["P", "1b", 0.8054, 0.5, 0.7632]], "relaxed_in": "r²SCAN", "starting_structure": "a calculated one from the Open Quantum Materials Database"}, "values": {"sites": {"Cr": {"Vzz_1e21_V_per_m2": 4.32, "asymmetry": 0.43, "Vzz_axis": "along b", "isotope": "53Cr", "quadrupole_coupling_size_MHz": 15.7, "highest_NQR_line_MHz": 8.07}, "Fe1": {"Vzz_1e21_V_per_m2": -3.66, "asymmetry": 0.94}, "Fe2": {"Vzz_1e21_V_per_m2": -3.91, "asymmetry": 0.9}, "Fe3": {"Vzz_1e21_V_per_m2": -5.09, "asymmetry": 0.63}, "P1": {"Vzz_1e21_V_per_m2": -4.03, "asymmetry": 0.03}, "P2": {"Vzz_1e21_V_per_m2": -5.61, "asymmetry": 0.45}, "P3": {"Vzz_1e21_V_per_m2": -3.86, "asymmetry": 0.27}, "P4": {"Vzz_1e21_V_per_m2": -5.88, "asymmetry": 0.55}}}, "ground_state": {"method": "r²SCAN", "program": "dft", "energy_above_hull_meV_per_atom": 41, "magnetic_order": "antiferromagnetic"}, "notes_on_the_results": {"notes": ["By Löwdin's projections, Cr's d orbitals hold 5.38 electrons, and dxy + dx²−y² − (dxz + dyz)/2 − dz² is +0.11, with z along the axis of Vzz. These counts move charge from anions to cations, so they compare only between sites with like neighbours, and to about 0.03 electron. A positive imbalance makes Vzz more positive, but uneven p orbitals, which aren't counted, often outweigh it.", "At Fe1, Fe2, Fe3, P1, P2, P3 and P4, a coarser mesh of k-points may change the gradient by up to a quarter, or by 0.04 × 10²¹ V/m² where it is small.", "Where the asymmetry is near 1, Vzz's sign and axis say little."]}, "run_times": {"this_property": ["r²SCAN single point with electric field gradients, 2 runs (16 atoms, spin-polarised): 95 s (462 k-points) and 1.7 min (960 k-points) on 16 vCPUs.", "r²SCAN single point (16 atoms, 512 k-points, spin-polarised): 87 s on 16 vCPUs (AMD EPYC).", "Together these used 76 vCPU-minutes."]}}